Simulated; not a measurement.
{"formula": "YbFeO3", "space_group": "Pnma", "property": "relaxed structure and ground state", "method": {"name": "LDA", "program": "dft", "in_general": "The crystal is relaxed with density functional theory in a plane-wave PAW code, using LDA, the local density approximation, with spin. DFT starts from a learned potential's guess (PET-MAD or PET-OMat) where that lies near the starting structure, and from the starting structure too where the guess goes far. A few collinear magnetic orders are tried wherever a moment survives, and the relaxation keeps the starting symmetry unless such an order lowers it. All this is at 0 K, for perfectly ordered crystals, without zero-point energy, spin–orbit coupling, a Hubbard U or long-range dispersion forces.", "caveats": ["The ground state's runs didn't search the filling of the open d or f shell, so a state of lower energy, perhaps with a gap, may have been missed.", "Its PAW files were made for PBE, and in tests two programs' LDA formation energies typically differed by 0.01 eV per atom, and by 0.02 in oxides."]}, "notes": ["Yb's 4f electrons are in the valence. Functionals often place such levels poorly, and we haven't tested LDA on them."], "structure": {"cell": {"a": 5.335, "b": 7.203, "c": 4.997}, "sites": [["Yb", "4c", 0.0722, 0.25, 0.4787], ["Fe", "4a", 0, 0, 0], ["O", "4c", 0.4763, 0.25, 0.5959], ["O", "8d", 0.1999, 0.5479, 0.6923]], "relaxed_in": "LDA", "starting_structure": "a measured one from the Crystallography Open Database", "before_relaxation": {"space_group": "Pnma", "cell": {"a": 5.557, "b": 7.57, "c": 5.233}, "sites": [["Yb", "4c", 0.0708, 0.25, 0.4806], ["Fe", "4a", 0, 0, 0], ["O", "4c", 0.4537, 0.25, 0.6169], ["O", "8d", 0.1923, 0.5599, 0.6886]]}}, "values": {"volume_Å3_per_atom": 9.6, "density_g_per_cm3": 9.58, "formation_energy_eV_per_atom": -2.514, "band_gap_eV": 0.0, "magnetic_order": "ferromagnetic", "net_spin_moment_μB_per_formula_unit": 2.01, "largest_atomic_spin_moment_μB": 1.11}, "measured": ["Measured at an unlisted temperature: a = 5.557 Å, b = 7.570 Å and c = 5.233 Å (Marezio et al., Acta Crystallographica B 26, 2008, 1970; COD 2107089). The relaxed volume is 12.8% smaller. In the measured cell, the relaxed fractional coordinates put every atom within 0.17 Å of its measured place."], "notes_on_the_results": {"notes": ["Relaxed YbFeO₃: space group Pnma, 20 atoms in the primitive cell, 9.60 Å³ per atom, 9.58 g/cm³", "Neighbours: Yb has 8 O at 2.19 to 2.49 Å [1 more O at 2.92 Å]. Fe has 6 O (2 at 1.87 and 4 at 1.90 Å) [FeO₆ octahedron]. O1 has 2 Fe at 1.87 Å (149° apart) and 2 Yb at 2.19 and 2.23 Å. O2 has 2 Fe at 1.90 Å (148° apart) and 3 Yb (1 at 2.23, 1 at 2.38 and 1 at 2.49 Å). The shortest Yb–Fe distance is 2.91 Å, Yb–Yb 3.51 Å and Fe–Fe 3.60 Å.", "Formation energy: −2.514 eV per atom, from fcc Yb (space group Fm-3m), hcp Fe (space group P6_3/mmc; LDA puts this form 160 meV per atom lower than bcc Fe) and O₂ molecules.", "Magnetism: ferromagnetic, with a net moment of 2.01 μB per formula unit (μ₀M = 0.487 T). The pairs of Fe spins that O bridges at over 140° are Fe–O–Fe at 3.60 Å (149°) and 3.65 Å (148°). The moments within atomic spheres, whose radii are about 0.4 of each atom's shortest bond and so grow with it, are Yb 0.57, Fe 1.11, O1 0.07, O2 0.06 μB.", "This is the lowest state found from 19 collinear starts. On the structure relaxed from parallel spins, rougher runs with fewer k-points give the states these energies in meV per Yb or Fe atom, by the share of Fe–Fe pairs that are opposed: parallel (1.5 μB on Fe), 0; none at 3.60 Å, half at 3.67 Å and none at 5.34 Å (1.4 μB on Fe), +12.5; half at 3.60 Å, half at 3.67 Å and none at 5.34 Å (0.4 μB on Yb and 1.4 μB on Fe), +22; none at 3.60 Å, half at 3.67 Å and all at 5.34 Å (0.4 μB on Yb and 1.4 μB on Fe), +26; all at 3.60 Å, all at 3.67 Å and none at 5.34 Å (0.3 μB on Yb and 1.4 μB on Fe), +42. With each relaxed and with the full k-points, the best other state of short period lies 25 meV per Yb or Fe atom higher. An order that turns over less often, as with two layers up and two down, or unevenly, as with one spin in four, lies closer to parallel spins, at +11.8 meV per Yb or Fe atom with the full k-points, but isn't counted as the best other state. The list leaves out further states, from +33 up.", "Band gap (LDA): none, so it is a metal. The density of states at the Fermi level, averaged over about 0.1 eV, is 1.44 per eV per atom. Its spin polarisation is 92%, in favour of the minority spin. It is on the verge of being a half-metal, and isn't counted as one: the majority spin has a gap of 0.38 eV, with the Fermi level within 0.05 eV of its upper edge."]}, "run_times": {"this_calculation": ["LDA single point, 15 runs (20 atoms): from 15 s (96 k-points, light settings) to 4.6 min (96 k-points, spin-polarised, light settings) on 4 vCPUs, summing to 40 min.", "LDA single point, 12 runs (spin-polarised): from 23 s (20 atoms, 96 k-points, light settings) to 16 min (40 atoms, 256 k-points) on 16 vCPUs, summing to 40 min.", "LDA single point, 2 runs (20 atoms, 512 k-points, spin-polarised): 3.8 to 4.7 min each on 32 vCPUs (AMD EPYC).", "LDA relaxation, 5 runs (spin-polarised): from 4.0 min (40 atoms, 96 k-points, 6 steps) to 25 min (40 atoms, 108 k-points, 7 steps) on 16 vCPUs, summing to 63 min.", "LDA relaxation (20 atoms, 512 k-points, spin-polarised, 6 steps): 18 min on 32 vCPUs (AMD EPYC).", "LDA single point, with its SCF unconverged (20 atoms, 90 k-points, spin-polarised, light settings): 3.5 min on 4 vCPUs (Intel Xeon).", "LDA single point, with its SCF unconverged, 2 runs (20 atoms, 512 k-points, spin-polarised): 2.0 to 3.2 min each on 16 vCPUs (AMD EPYC).", "LDA relaxation, with its SCF unconverged (20 atoms, 512 k-points, spin-polarised): 2.7 min on 16 vCPUs (AMD EPYC).", "LDA single point with band energies, 2 runs (20 atoms, 512 k-points, spin-polarised): 2.5 min (bands at 215 k-points) and 4.5 min (bands at 11 k-points) on 16 vCPUs.", "Together these used 48 vCPU-hours."]}}